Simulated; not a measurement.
{"formula": "Rb3Ca2H7", "space_group": "I4/mmm", "property": "Bader charges", "method": {"name": "r²SCAN, with Bader's analysis of the density", "program": "our DFT code", "known_error": "In our tests on over 100 crystals, our DFT code's and VASP's mean charges of an element differed by 0.01 e in the median, and by about 0.3 e at most, in perchlorates, where our DFT code's match a calculation with all the electrons."}, "notes": ["A Bader charge is not an oxidation state: in a salt it's usually smaller, and in an alloy it also counts how the atoms share the space.", "Our own script averages the atoms' charges, and gives any maximum of the density on a bond between two like atoms of a non-metal or metalloid to those atoms.", "The remaining notes are on the crystal's structure and ground state.", "The gap in r²SCAN is typically 20 to 30% too narrow, by our tests."], "structure": {"cell": {"a": 4.498, "c": 23.778}, "sites": [["Rb", "2a", 0, 0, 0], ["Rb", "4e", 0, 0, 0.1862], ["Ca", "4e", 0, 0, 0.4045], ["H", "2b", 0, 0, 0.5], ["H", "4e", 0, 0, 0.3081], ["H", "8g", 0, 0.5, 0.0949]], "relaxed_in": "r²SCAN", "starting_structure": "a calculated one, made by putting other elements into a structure from the Materials Project or the Crystallography Open Database and relaxing it with the learned potential PET-OMat"}, "values": {"mean_charges_e": {"Rb": 0.79, "Ca": 1.5, "H": -0.77}, "mean_basin_volumes_Å3": {"Rb": 30.1, "Ca": 14.3, "H": 17.2}}, "ground_state": {"method": "r²SCAN", "program": "our DFT code", "energy_above_hull_meV_per_atom": 6, "magnetic_order": "none"}, "run_times": {"this_property": ["Our DFT code, r²SCAN single point with Bader charges (12 atoms, 243 k-points): 11 s on 4 vCPUs (Intel Xeon)."]}}